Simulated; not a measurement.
{"formula": "Ni2IrPd", "space_group": "P4/mmm", "property": "Bader charges", "method": {"name": "r²SCAN, with Bader's analysis of the density", "program": "our DFT code", "known_error": "In our tests on over 100 crystals, our DFT code's and VASP's mean charges of an element differed by 0.01 e in the median, and by about 0.3 e at most, in perchlorates, where our DFT code's match a calculation with all the electrons."}, "notes": ["A Bader charge is not an oxidation state: in a salt it's usually smaller, and in an alloy it also counts how the atoms share the space.", "Our own script averages the atoms' charges, and gives any maximum of the density on a bond between two like atoms of a non-metal or metalloid to those atoms.", "Electrons between the atoms, as in an electride, count as an atom's unless the density has a maximum there.", "The values leave out spin–orbit coupling.", "The remaining notes are on the crystal's structure and ground state.", "r²SCAN can give a metal moments that are too large, or that the real one lacks, and can choose the wrong order."], "values": {"mean_charges_e": {"Ni": 0.3, "Ir": -0.32, "Pd": -0.28}, "mean_basin_volumes_Å3": {"Ni": 10.1, "Ir": 15.5, "Pd": 15.0}}, "structure": {"cell": {"a": 2.668, "c": 7.121}, "sites": [["Ni", "2g", 0, 0, 0.2433], ["Ir", "1c", 0.5, 0.5, 0], ["Pd", "1d", 0.5, 0.5, 0.5]], "relaxed_in": "r²SCAN", "starting_structure": "a calculated one from the Alexandria database"}, "ground_state": {"method": "r²SCAN", "program": "our DFT code", "energy_above_hull_meV_per_atom": 55, "magnetic_order": "antiferromagnetic"}, "run_times": {"this_property": ["Our DFT code, r²SCAN single point with Bader charges (8 atoms, 2,028 k-points, spin-polarised): 27 s on 16 vCPUs (AMD EPYC)."]}}